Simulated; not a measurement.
{"formula": "Ca6RhCu2", "space_group": "P2_1/c", "property": "relaxed structure and formation energy", "method": {"name": "r²SCAN", "program": "dft", "known_error": "On alloys and other crystals with few anions or none in our tests, it missed measured formation enthalpies by 0.05 eV per atom and volumes by 1.5% on average. Its competing phases and elements may have used any of our builds. Put on one zero, their energies agreed within 0.13 meV per atom in nine of ten, but about one magnetic run in fifty ended in another state."}, "notes": ["A learned potential took the relaxation's first steps, and DFT finished it. No distortion of lower symmetry was looked for, except any that an order of spins or orbitals brings, so the crystal may be unstable against one.", "The hull is built from a list of measured and predicted phases of these elements, in the same method. Most of those were relaxed by a learned potential and then loosely by DFT, which in a few left the potential's cell as it was.", "In our tests the cohesive energies of 22 transition metals missed by 0.4 eV per atom on average, and a compound carries its elements' errors in proportion.", "The states at the Fermi level are averaged over about 0.1 eV.", "A label such as Ca1 counts that element's sites, in the structure's order.", "The formation energy is relative to fcc Ca, fcc Rh and fcc Cu.", "Our list of phases has no other structure of this formula, so none was compared."], "structure": {"cell": {"a": 6.87, "b": 7.742, "c": 12.275, "beta": 125.22}, "sites": [["Ca", "4e", 0.1038, 0.039, 0.2509], ["Ca", "4e", 0.2251, 0.684, 0.0647], ["Ca", "4e", 0.4045, 0.1662, 0.0684], ["Rh", "2a", 0, 0, 0], ["Cu", "4e", 0.285, 0.1232, 0.7353]], "relaxed_in": "r²SCAN", "before_relaxation": {"source": "a guess, made by putting other elements into a known structure and scaling its cell", "space_group": "P2_1/c", "cell": {"a": 6.821, "b": 7.86, "c": 12.157, "beta": 123.84}, "sites": [["Ca", "4e", 0.1112, 0.0368, 0.2483], ["Ca", "4e", 0.2181, 0.6915, 0.0618], ["Ca", "4e", 0.3924, 0.1682, 0.0619], ["Rh", "2a", 0, 0, 0], ["Cu", "4e", 0.2987, 0.1158, 0.7442]]}}, "values": {"formation_energy_eV_per_atom": -0.107, "energy_above_hull_meV_per_atom": 81, "cohesive_energy_eV_per_atom": 2.97, "band_gap_eV": 0.0, "states_at_fermi_level_per_eV_per_atom": 0.57, "unenhanced_sommerfeld_coefficient_mJ_per_K2_per_mol_of_atoms": 1.35, "density_g_per_cm3": 2.93, "volume_Å3_per_atom": 29.63, "magnetic_order": "none", "dimensions_of_bonding": 3, "is_polar": false, "nearest_neighbours_Å": {"Ca–Rh": 2.72, "Ca–Cu": 2.95}, "neighbours": {"Ca1": "1 Rh at 2.75 Å and 2 Cu at 2.95 and 3.04 Å", "Ca2": "1 Rh at 2.76 Å and 3 Cu (1 at 3.04, 1 at 3.17 and 1 at 3.34 Å)", "Ca3": "1 Rh at 2.72 Å, 3 Cu (1 at 3.07, 1 at 3.08 and 1 at 3.69 Å) and 7 Ca at 3.68 to 3.92 Å", "Rh": "6 Ca (2 at 2.72, 2 at 2.75 and 2 at 2.76 Å) [octahedron]", "Cu": "8 Ca at 2.95 to 3.69 Å"}, "shortest_distances_of_other_pairs_Å": {"Rh–Cu": 3.76}, "lowest_mixture_of_other_formulas": [{"formula": "CaCu", "space_group": "P2_1/m", "share_of_atoms": 0.444, "formation_energy_eV_per_atom": -0.108, "structure_is_from": "the Materials Project"}, {"formula": "Ca5Rh", "space_group": "Pnma", "share_of_atoms": 0.333, "formation_energy_eV_per_atom": -0.215, "structure_is_from": "the Materials Project"}, {"formula": "Ca3Rh", "space_group": "Pnma", "share_of_atoms": 0.222, "formation_energy_eV_per_atom": -0.305, "structure_is_by_analogy": true}], "energy_above_that_mixture_meV_per_atom": 81}, "notes_on_the_results": {"notes": ["No lower state came from starting with parallel spins."]}, "run_times": {"relaxation_and_ground_state": ["The learned potential PET-MAD, first guess at the structure, which DFT may not use (18 atoms): 16 s on 4 vCPUs (AMD EPYC).", "r²SCAN single point (18 atoms, 24 k-points, spin-polarised): 2.4 min on 4 vCPUs (Intel Xeon).", "r²SCAN single point, 4 runs (18 atoms): from 35 s (72 k-points, light settings) to 42 s (72 k-points, spin-polarised, light settings) on 16 vCPUs, summing to 2.6 min.", "r²SCAN relaxation (18 atoms, 72 k-points, 4 steps): 21 s on 16 vCPUs (Intel Xeon).", "r²SCAN single point with band energies (18 atoms, 90 k-points, bands at 160 k-points): 88 s on 16 vCPUs (Intel Xeon).", "Together these used 82 vCPU-minutes."]}}